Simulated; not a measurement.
{"molecule": "HfHF", "what": "How fluorohydridohafnium ionises, takes up an electron and breaks into ions, in the gas", "formula": "HFHf", "about": "Each species is calculated as one molecule in vacuum, in its lowest form found. Molecules are chosen to fill series, and some have never been made.", "series": ["The ions of MHF, in the gas", "The ions of HfFX, in the gas", "The ions of HfHX, in the gas", "The ions of HfHₙF, in the gas", "The ions of HfH₂₋ₙFₙ, in the gas", "The ions of HfHFₙ, in the gas", "Ions by the loss of H from MHF, in the gas", "Ions by the loss of X from HfFX, in the gas", "Ions by the loss of H from HfHX, in the gas", "Ions by the loss of H from HfHFₙ, in the gas", "Ions by the loss of F from MHF, in the gas", "Ions by the loss of F from HfFX, in the gas", "Ions by the loss of X from HfHX, in the gas", "Ions by the loss of F from HfHₙF, in the gas", "Ions by the loss of F from HfHFₙ, in the gas"], "method": {"program": "PySCF 2.15.1, with density fitting. Our own code converges most of its orbitals, by direct minimisation, moves the atoms, and does some of its sums in a faster order.", "structures": "Relaxed in ωB97X-D3(BJ) and def2-TZVP (def2-SVP on C and H past 12 atoms), with core potentials beyond Kr, and with diffuse s and p functions for an anion. Differences of its forces gave the harmonic vibrations. Hirshfeld's charges and spins rest on spherical, spin-restricted Hartree–Fock atoms in their ground configurations, with fractional fillings.", "search": "A neutral's shapes, conformers and spins were searched with the learned potential OrbMol-v2, and then with DFT. Each ion was relaxed in its likely spins, first in def2-SVP, from the neutral's structure, from forms that the potential proposed and, with up to 8 atoms, from stretched and bent ones. It's the lowest form that any start reached, even if its bonds changed. Other isomers weren't searched for, and may lie lower.", "energies": "Differences of single points on those structures, with all electrons and scalar relativity (X2C), in x2c-TZVPPall with diffuse s, p and d functions (on H, x2c-TZVPall with a diffuse s). Each electronic state is the lowest found in ωB97X-D3(BJ), and the other methods start from it. Open shells are unrestricted, and so is a singlet where that was found to lower it. The main method is ωB97M-V, whose VV10 term is added after convergence, and B2GP-PLYP is a double hybrid. Each species has the spin that is lowest in ωB97M-V, unless all three other functionals put another lower. PBE0, and r²SCAN more so, tend to spread a hole or an extra electron too widely, which makes such ions too stable. An anion counts only if it holds its electron, in ωB97M-V and at its own structure, since the energy of one that doesn't depends on the basis.", "CCSD(T)": "On BHandHLYP's determinant of the same state, in x2c-QZVPPall with diffuse s to f functions (on H, x2c-TZVPPall with diffuse s and p). The empty orbitals are cut to the natural ones with fillings over about 10⁻⁴, and MP2 adds the rest. The valence is correlated, with the outer core of groups 1 to 12 and the filled d shell of groups 13 and 14. It isn't extrapolated to a complete basis.", "shared_terms": "Every method's value includes the same spin–orbit shift, from two-component X2C with Boettger's screening, in a split-valence basis, with 30% exact and 70% non-collinear Slater exchange, whose spin part is scaled where a transition metal's spin would otherwise change. In tests that scaling itself lowered a state by up to 0.14 eV (2% of an ionisation energy), and which states had it isn't recorded. The shift can also miss much of a degenerate level's lowering, which matters most in small radicals of heavy metals. Adiabatic values and thresholds are for 0 K, with the same unscaled zero-point energies. Vertical ones have none. An affinity is positive where the anion lies below the neutral.", "neutrals_whose_search_was_refined_in_PBE0-D3(BJ)_in_dft": ["HfF", "HfH"]}, "checks_against_measurements": ["On 24 measured vertical ionisation energies of transition metals' compounds (d⁰ and d¹⁰ halides and oxides, metallocenes and two carbonyls), ωB97M-V is off by a mean of 0.22 eV (2.3%), which passes the limit of 5% that was set beforehand, as do its trends. It had no case like this one, so this counts as unchecked.", "On 23 measured adiabatic ionisation energies of transition metals' compounds (small oxides, carbonyls, Cp compounds and three monofluorides), ωB97M-V is off by a mean of 0.22 eV (2.9%), which passes the limit of 5% that was set beforehand, as do its trends. It had no case like this one, so this counts as unchecked.", "On 36 measured adiabatic electron affinities of transition metals' compounds (mostly oxides and carbonyls, with only two halides), ωB97M-V is off by a mean of 0.20 eV (9.8%), which passes the limit of 12% that was set beforehand, as do its trends. It had no case like this one, so this counts as unchecked.", "On 14 measured vertical detachment energies (two thirds of them of metal halides' closed-shell anions), ωB97M-V is off by a mean of 0.13 eV (2.7%), but that is too few to judge. It gave no value for 1 more. Its mean signed error is -2.0%, and its largest is 0.22 eV. Its differences between related molecules are 17% off, and 5 of the 5 that are clearly not zero have the right sign. The other methods' mean errors are PBE0-D3(BJ) 11.1% on 14, r²SCAN-D4 15.0% on 14, B2GP-PLYP-D3(BJ) 5.4% on 14, CCSD(T) 1.2% on 14.", "On 16 measured thresholds of dissociative ionisation (of halomethanes, three hydrides and three carbonyls), ωB97M-V is off by a mean of 0.25 eV (2.1%), which passes the limit of 3% that was set beforehand, as do its trends. It had no case like this one, so this counts as unchecked.", "Vertical affinities and the other thresholds have no check of their own."], "check_of_the_search": "120 of these molecules, of up to 25 atoms, were drawn at random and calculated again from other starts, with twice the search. Of 63 main-group ones, 59 kept their ionisation energies and adiabatic affinity within 0.05 eV (about 0.5% of an ionisation energy), and in 1 a value changed by over 0.2 eV or only one search found the ion. Of 57 with a transition metal, 54 kept their ionisation energies and adiabatic affinity within 0.05 eV (about 0.5% of an ionisation energy), and in none a value changed by over 0.2 eV or only one search found the ion.", "check_in_a_second_code": "Psi4 1.11 repeated ωB97M-V's single points for 56 small molecules drawn at random, from its own first guess and with no search for the electronic state. Of 99 adiabatic ionisation energies and affinities, 88 agree within 0.02 eV (about 0.2% of an ionisation energy, or 1% of an affinity), and 9 differ by over 0.1 eV. In 8 of those Psi4's total energies are the higher, as they would be if it stopped in a higher state. The median difference is 0.3 meV. ", "doubts": ["Some of these results are doubtful; see the notes after them."], "ionisation": {"vertical_ionisation_energy": {"eV": {"ωB97M-V": 7.45, "PBE0-D3(BJ)": 7.39, "r²SCAN-D4": 7.41, "B2GP-PLYP-D3(BJ)": 7.33, "CCSD(T)": 7.47}, "agreement": "They agree on its sign, and span 0.14 eV (2% of ωB97M-V's).", "of_which_eV": {"spin–orbit": 0.01}}, "adiabatic_ionisation_energy": {"eV": {"ωB97M-V": 7.22, "PBE0-D3(BJ)": 7.12, "r²SCAN-D4": 7.11, "B2GP-PLYP-D3(BJ)": 7.09, "CCSD(T)": 7.25}, "agreement": "They agree on its sign, and span 0.16 eV (2% of ωB97M-V's).", "of_which_eV": {"zero-point": 0.03, "spin–orbit": -0.01}}, "the_ion's_relaxation_from_the_neutral's_structure_in_ωB97M-V_eV": -0.25, "the_orbital_that_is_emptied_in_ωB97M-V": {"percent_on": {"Hf 6s": 53, "Hf 5d": 35, "beyond the free atoms' filled and partly filled shells": 8}, "rms_radius_Å": 1.7, "note": "One of the two states is a broken-symmetry singlet, which can make this orbital too local.", "without_that_electron_it_is_a": "doublet"}}, "attachment": {"vertical_electron_affinity": {"eV": {"ωB97M-V": 0.61, "PBE0-D3(BJ)": 0.7, "r²SCAN-D4": 0.7, "B2GP-PLYP-D3(BJ)": 0.62, "CCSD(T)": 0.67}, "agreement": "They agree on its sign, and span 0.09 eV (15% of ωB97M-V's).", "of_which_eV": {"spin–orbit": 0.07}}, "adiabatic_electron_affinity": {"eV": {"ωB97M-V": 0.66, "PBE0-D3(BJ)": 0.71, "r²SCAN-D4": 0.71, "B2GP-PLYP-D3(BJ)": 0.68, "CCSD(T)": 0.73}, "agreement": "They agree on its sign, and span 0.07 eV (11% of ωB97M-V's).", "of_which_eV": {"zero-point": 0.03, "spin–orbit": 0.05}}, "anion's_vertical_detachment_energy": {"eV": {"ωB97M-V": 0.77, "PBE0-D3(BJ)": 0.83, "r²SCAN-D4": 0.83, "B2GP-PLYP-D3(BJ)": 0.79, "CCSD(T)": 0.85}, "agreement": "They agree on its sign, and span 0.08 eV (10% of ωB97M-V's).", "of_which_eV": {"spin–orbit": 0.05}}, "the_ion's_relaxation_from_the_neutral's_structure_in_ωB97M-V_eV": -0.04, "the_extra_electron's_orbital_in_the_relaxed_anion_in_ωB97M-V": {"percent_on": {"Hf 5d": 90, "Hf 6s": 4, "beyond the free atoms' filled and partly filled shells": 6}, "rms_radius_Å": 1.6, "note": "One of the two states is a broken-symmetry singlet, which can make this orbital too local.", "without_that_electron_it_is_a": "singlet"}}, "breaking": {"a_threshold_is": "The least energy that an electron has to bring, for two parts at rest in their lowest forms. An ion can appear later than that, since no barrier or rate of breaking is calculated, and attachment happens only at the molecule's resonances, which aren't calculated either. A negative threshold means that the step gives out energy. To break a bond into neutrals or an ion pair, an electron usually has to excite the molecule first, which can take several eV more than the energy given. Only the breaks that are listed were calculated, and another, such as one within a ligand or the loss of H2 or HX, may need less.", "breaks": [{"parts": [{"species": "HfF", "name": "hafnium monofluoride", "spins": {"HfF": "doublet", "HfF⁺": "singlet", "HfF⁻": "triplet"}, "in_ωB97M-V_eV": {"adiabatic ionisation energy": 7.15, "adiabatic electron affinity": -0.01}}, {"species": "H", "name": "hydrogen atom", "spins": {"H": "doublet", "H⁺": "singlet", "H⁻": "singlet"}, "in_ωB97M-V_eV": {"adiabatic ionisation energy": 13.45, "adiabatic electron affinity": 0.76}}], "thresholds": [{"bond dissociation energy at 0 K": "HfHF → HfF + H", "eV": {"ωB97M-V": 2.64, "PBE0-D3(BJ)": 2.65, "r²SCAN-D4": 2.81, "B2GP-PLYP-D3(BJ)": 2.55, "CCSD(T)": 2.63}, "agreement": "They agree on its sign, and span 0.26 eV (10% of ωB97M-V's).", "of_which_eV": {"zero-point": -0.13, "spin–orbit": -0.13}}, {"dissociative ionisation": "e⁻ + HfHF → HfF⁺ + H + 2 e⁻", "eV": {"ωB97M-V": 9.79, "PBE0-D3(BJ)": 9.77, "r²SCAN-D4": 9.83, "B2GP-PLYP-D3(BJ)": 9.69, "CCSD(T)": 9.85}, "agreement": "They agree on its sign, and span 0.16 eV (2% of ωB97M-V's).", "of_which_eV": {"zero-point": -0.12, "spin–orbit": -0.08}, "dissociation_energy_of_HfHF⁺_into_these_in_ωB97M-V_eV": 2.58}, {"dissociative ionisation": "e⁻ + HfHF → HfF + H⁺ + 2 e⁻", "eV": {"ωB97M-V": 16.09, "PBE0-D3(BJ)": 16.29, "r²SCAN-D4": 16.42, "B2GP-PLYP-D3(BJ)": 16.12, "CCSD(T)": 16.24}, "agreement": "They agree on its sign, and span 0.33 eV (2% of ωB97M-V's).", "of_which_eV": {"zero-point": -0.13, "spin–orbit": -0.13}, "dissociation_energy_of_HfHF⁺_into_these_in_ωB97M-V_eV": 8.88}, {"dissociative attachment": "e⁻ + HfHF → HfF⁻ + H", "eV": {"ωB97M-V": 2.66, "PBE0-D3(BJ)": 2.44, "r²SCAN-D4": 2.52, "B2GP-PLYP-D3(BJ)": 2.5, "CCSD(T)": 2.52}, "agreement": "They agree on its sign, and span 0.22 eV (8% of ωB97M-V's).", "of_which_eV": {"zero-point": -0.13, "spin–orbit": -0.04}, "dissociation_energy_of_HfHF⁻_into_these_in_ωB97M-V_eV": 3.32}, {"dissociative attachment": "e⁻ + HfHF → HfF + H⁻", "eV": {"ωB97M-V": 1.88, "PBE0-D3(BJ)": 2.07, "r²SCAN-D4": 2.14, "B2GP-PLYP-D3(BJ)": 2.04, "CCSD(T)": 1.91}, "agreement": "They agree on its sign, and span 0.26 eV (14% of ωB97M-V's).", "of_which_eV": {"zero-point": -0.13, "spin–orbit": -0.13}, "dissociation_energy_of_HfHF⁻_into_these_in_ωB97M-V_eV": 2.54}, {"ion pair": "e⁻ + HfHF → HfF⁺ + H⁻ + e⁻", "eV": {"ωB97M-V": 9.03, "PBE0-D3(BJ)": 9.19, "r²SCAN-D4": 9.15, "B2GP-PLYP-D3(BJ)": 9.19, "CCSD(T)": 9.13}, "agreement": "They agree on its sign, and span 0.16 eV (2% of ωB97M-V's).", "of_which_eV": {"zero-point": -0.12, "spin–orbit": -0.08}}]}, {"parts": [{"species": "HfH", "name": "hafnium monohydride", "spins": {"HfH": "doublet", "HfH⁺": "singlet", "HfH⁻": "triplet"}, "in_ωB97M-V_eV": {"adiabatic ionisation energy": 6.77, "adiabatic electron affinity": 0.22}}, {"species": "F", "name": "fluorine atom", "spins": {"F": "doublet", "F⁺": "triplet", "F⁻": "singlet"}, "in_ωB97M-V_eV": {"adiabatic ionisation energy": 17.43, "adiabatic electron affinity": 3.34}}], "thresholds": [{"bond dissociation energy at 0 K": "HfHF → HfH + F", "eV": {"ωB97M-V": 6.75, "PBE0-D3(BJ)": 6.75, "r²SCAN-D4": 6.91, "B2GP-PLYP-D3(BJ)": 6.77, "CCSD(T)": 6.77}, "agreement": "They agree on its sign, and span 0.16 eV (2% of ωB97M-V's).", "of_which_eV": {"zero-point": -0.06, "spin–orbit": -0.22}}, {"dissociative ionisation": "e⁻ + HfHF → HfH⁺ + F + 2 e⁻", "eV": {"ωB97M-V": 13.53, "PBE0-D3(BJ)": 13.49, "r²SCAN-D4": 13.69, "B2GP-PLYP-D3(BJ)": 13.52, "CCSD(T)": 13.63}, "agreement": "They agree on its sign, and span 0.20 eV (1% of ωB97M-V's).", "of_which_eV": {"zero-point": -0.05, "spin–orbit": -0.11}, "dissociation_energy_of_HfHF⁺_into_these_in_ωB97M-V_eV": 6.31}, {"dissociative ionisation": "e⁻ + HfHF → HfH + F⁺ + 2 e⁻", "eV": {"ωB97M-V": 24.18, "PBE0-D3(BJ)": 24.18, "r²SCAN-D4": 24.43, "B2GP-PLYP-D3(BJ)": 24.14, "CCSD(T)": 24.1}, "agreement": "They agree on its sign, and span 0.33 eV (1% of ωB97M-V's).", "of_which_eV": {"zero-point": -0.06, "spin–orbit": -0.21}, "dissociation_energy_of_HfHF⁺_into_these_in_ωB97M-V_eV": 16.97}, {"dissociative attachment": "e⁻ + HfHF → HfH⁻ + F", "eV": {"ωB97M-V": 6.54, "PBE0-D3(BJ)": 6.29, "r²SCAN-D4": 6.4, "B2GP-PLYP-D3(BJ)": 6.53, "CCSD(T)": 6.46}, "agreement": "They agree on its sign, and span 0.25 eV (4% of ωB97M-V's).", "of_which_eV": {"zero-point": -0.09, "spin–orbit": -0.22}, "dissociation_energy_of_HfHF⁻_into_these_in_ωB97M-V_eV": 7.2}, {"dissociative attachment": "e⁻ + HfHF → HfH + F⁻", "eV": {"ωB97M-V": 3.42, "PBE0-D3(BJ)": 3.53, "r²SCAN-D4": 3.62, "B2GP-PLYP-D3(BJ)": 3.41, "CCSD(T)": 3.43}, "agreement": "They agree on its sign, and span 0.21 eV (6% of ωB97M-V's).", "of_which_eV": {"zero-point": -0.06, "spin–orbit": -0.21}, "dissociation_energy_of_HfHF⁻_into_these_in_ωB97M-V_eV": 4.08}, {"ion pair": "e⁻ + HfHF → HfH⁺ + F⁻ + e⁻", "eV": {"ωB97M-V": 10.19, "PBE0-D3(BJ)": 10.27, "r²SCAN-D4": 10.4, "B2GP-PLYP-D3(BJ)": 10.16, "CCSD(T)": 10.28}, "agreement": "They agree on its sign, and span 0.24 eV (2% of ωB97M-V's).", "of_which_eV": {"zero-point": -0.05, "spin–orbit": -0.11}}]}], "notes": ["In ωB97M-V the lowest dissociative ionisation here is e⁻ + HfHF → HfF⁺ + H + 2 e⁻, at 9.79 eV. It's the lowest in the other methods too.", "In ωB97M-V the lowest dissociative attachment here is e⁻ + HfHF → HfF + H⁻, at 1.88 eV. It's the lowest in the other methods too."]}, "structures": [{"species": "HfHF", "spin": "singlet", "⟨S²⟩_in_ωB97M-V": 0.15, "spins_relaxed": ["singlet", "triplet"], "electronic_energies_of_other_low_spins_over_this_one_eV": {"triplet": {"ωB97M-V": 0.43, "PBE0-D3(BJ)": 0.23, "r²SCAN-D4": 0.19, "B2GP-PLYP-D3(BJ)": 0.31}}, "starts_relaxed": {"by the learned potential": 18, "by DFT": 10}, "in_ωB97X-D3(BJ)": {"parts": [{"part": "Hf", "count": 1, "Hirshfeld_charge_e": 0.47, "Hirshfeld_spin": 0.0}, {"part": "H", "count": 1, "distances_Å": {"Hf–H": 1.847}, "Hirshfeld_charge_e": -0.2, "Hirshfeld_spin": 0.0}, {"part": "F", "count": 1, "distances_Å": {"Hf–F": 1.89}, "Hirshfeld_charge_e": -0.27, "Hirshfeld_spin": 0.0}], "angles_degrees": {"F–Hf–H": [122]}, "zero_point_energy_eV": 0.168, "harmonic_wavenumbers_cm⁻¹": "352 653 1706", "atoms_Å": "Hf 0.000 0.000 0.000; H -0.386 -1.803 0.104; F 1.503 0.762 0.855"}}, {"species": "HfHF⁺", "spin": "doublet", "⟨S²⟩_in_ωB97M-V": 0.75, "starts_relaxed": {"by the learned potential": 20, "by DFT": 8}, "in_ωB97X-D3(BJ)": {"parts": [{"part": "Hf", "count": 1, "Hirshfeld_charge_e": 1.25, "Hirshfeld_spin": 0.98}, {"part": "H", "count": 1, "distances_Å": {"Hf–H": 1.788}, "Hirshfeld_charge_e": -0.09, "Hirshfeld_spin": 0.01}, {"part": "F", "count": 1, "distances_Å": {"Hf–F": 1.824}, "Hirshfeld_charge_e": -0.16, "Hirshfeld_spin": 0.01}], "angles_degrees": {"F–Hf–H": [103]}, "zero_point_energy_eV": 0.195, "harmonic_wavenumbers_cm⁻¹": "489 753 1903", "atoms_Å": "Hf 0.000 0.000 0.000; H -0.193 -1.760 0.248; F 1.492 0.378 0.979"}}, {"species": "HfHF⁻", "spin": "doublet", "⟨S²⟩_in_ωB97M-V": 0.76, "spins_relaxed": ["doublet", "quartet"], "starts_relaxed": {"by the learned potential": 40, "by DFT": 10}, "in_ωB97X-D3(BJ)": {"parts": [{"part": "Hf", "count": 1, "Hirshfeld_charge_e": -0.36, "Hirshfeld_spin": 0.99}, {"part": "H", "count": 1, "distances_Å": {"Hf–H": 1.955}, "Hirshfeld_charge_e": -0.29, "Hirshfeld_spin": 0.01}, {"part": "F", "count": 1, "distances_Å": {"Hf–F": 1.951}, "Hirshfeld_charge_e": -0.35, "Hirshfeld_spin": 0.0}], "angles_degrees": {"F–Hf–H": [132]}, "zero_point_energy_eV": 0.134, "harmonic_wavenumbers_cm⁻¹": "215 556 1384", "atoms_Å": "Hf 0.000 0.000 0.000; H -0.652 -1.840 -0.090; F 1.534 0.801 0.901"}}], "notes_on_the_results": {"doubts": ["In ωB97M-V, HfHF is a mixture of spins (⟨S²⟩ is 0.15, against 0.00 for a pure singlet), and no energy is corrected for that.", "In ωB97M-V, HfF⁺ is a mixture of spins (⟨S²⟩ is 0.38, against 0.00 for a pure singlet), and no energy is corrected for that.", "In ωB97M-V, HfH⁺ is a mixture of spins (⟨S²⟩ is 0.50, against 0.00 for a pure singlet), and no energy is corrected for that.", "In the reference determinant of B2GP-PLYP-D3(BJ), HfHF⁻ at the neutral's structure is a mixture of spins (⟨S²⟩ is 0.92, against 0.75 for a pure doublet), which makes B2GP-PLYP-D3(BJ) less sure.", "In ωB97M-V, HfHF at the anion's structure is a mixture of spins (⟨S²⟩ is 0.27, against 0.00 for a pure singlet), and no energy is corrected for that."]}, "run_times": ["search over shapes, conformers and spins, with the learned potential OrbMol-v2 (3 atoms): 18 s on 4 vCPUs (AMD EPYC).", "ωB97X-D3(BJ) relaxations of a neutral species, with its vibrations, and its single points in four functionals and with spin–orbit coupling, and its ions at that structure, its Hartree–Fock orbitals and its dipole in small fields, in PySCF, 5 runs (1 to 3 atoms): 6 to 353 s each on 4 vCPUs (AMD EPYC).", "CCSD(T) in a quadruple-zeta basis, in PySCF, 15 runs (1 to 3 atoms): 4 to 275 s each on 4 vCPUs (AMD EPYC, Intel Xeon).", "search over the ions' shapes, conformers and spins, with the learned potential OrbMol-v2 (3 atoms): 18 s on 4 vCPUs (AMD EPYC).", "ωB97X-D3(BJ) relaxations of a cation, with its vibrations, and its single points in four functionals and with spin–orbit coupling, in PySCF, 5 runs (1 to 3 atoms): 4 to 172 s each on 4 vCPUs (AMD EPYC).", "ωB97X-D3(BJ) relaxations of an anion, with its vibrations, and its single points in four functionals and with spin–orbit coupling, in PySCF, 5 runs (1 to 3 atoms): 4 to 388 s each on 4 vCPUs (AMD EPYC, Intel Xeon).", "a repeat of two charges' ωB97M-V single points, for the orbital between them, in PySCF, 3 runs (3 atoms): 28 to 47 s each on 4 vCPUs (AMD EPYC)."]}